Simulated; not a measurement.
{"formula": "EuIrAgH6", "space_group": "F-43m", "property": "Mössbauer parameters", "of": {"nucleus": "151Eu"}, "method": {"name": "r²SCAN", "program": "dft", "known_error": "In our tests its isomer shifts missed 26 measured ones by 1.3 mm/s on average, of a range of 14."}, "notes": ["The parameters are for atoms at rest. Velocities are for the γ ray of 21.54 keV.", "The isomer shift is against EuF₃, from the density at the nucleus by a straight line that is fitted to the measured shifts of 26 sites. It spreads the shifts of Eu(II) about half as widely again as they are measured. For Eu(III) it has held only in oxides and a fluoride. Beside Cl and Br, r²SCAN left that ion partly divalent, and its shift 4 mm/s too low.", "The values leave out spin–orbit coupling.", "The remaining notes are on the crystal's structure and ground state.", "r²SCAN can make the volume of a compound of divalent Eu 5% too small.", "r²SCAN puts europium's filled 4f states too high, so the real gap may be much wider than r²SCAN's.", "With spin–orbit coupling a gap in r²SCAN is usually too narrow, so it needn't be nearer the real one than the gap without.", "r²SCAN can choose the wrong magnetic order, or give one to a crystal that really has none."], "values": {"sites": {"Eu": {"isomer_shift_mm_per_s": -11.0, "quadrupole_coupling_mm_per_s": 0}}}, "structure": {"cell": {"a": 7.217}, "sites": [["Eu", "4a", 0, 0, 0], ["Ir", "4c", 0.25, 0.25, 0.25], ["Ag", "4b", 0.5, 0.5, 0.5], ["H", "24g", 0.018, 0.25, 0.25]], "relaxed_in": "r²SCAN", "starting_structure": "a calculated one, made by putting other elements into a structure from the Materials Project or the Crystallography Open Database and relaxing it with the learned potential PET-OMat"}, "ground_state": {"method": "r²SCAN", "program": "dft", "energy_above_hull_meV_per_atom": 0, "magnetic_order": "ferromagnetic"}, "notes_on_the_results": {"notes": ["No hyperfine field is given, since in our tests at Eu and Gd its contact part was 3 to 8 times the whole measured field."]}, "run_times": {"this_property": ["r²SCAN single point with electric field gradients (9 atoms, 8×8×8 k-mesh, spin-polarised): 26 s on 4 vCPUs (Intel Xeon)."]}}